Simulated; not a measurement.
{"formula": "ZrAu2Zn", "space_group": "Pmmn", "property": "Mössbauer parameters", "of": {"nucleus": "197Au"}, "method": {"name": "r²SCAN", "program": "dft", "known_error": "Those of linear gold(I) were 11 to 38% too small, and those of square-planar gold(III) up to 1.9 mm/s off, most of all where the measured one is near zero."}, "notes": ["Spin–orbit coupling is left out, which can move the gradients at and beside Au. In our tests it moved some heavy elements' by next to nothing, and Bi's in Bi₂Se₃ by over half.", "The line was fitted to shifts from −1.47 to +2.45 mm/s, so one outside that range may be further off."], "values": {"sites": {"Au": {"isomer_shift_mm_per_s": null, "quadrupole_splitting_mm_per_s": 0.25, "Vzz_1e21_V_per_m2": 2.33, "asymmetry": 0.28, "Vzz_axis": "at 86° to its shortest bond (to Zn)"}}}, "structure": {"origin_choice": 2, "cell": {"a": 4.677, "b": 6.468, "c": 4.696}, "sites": [["Zr", "2a", 0.25, 0.25, 0.2245], ["Au", "4e", 0.25, 0.5002, 0.7212], ["Zn", "2b", 0.25, 0.75, 0.2293]], "relaxed_in": "r²SCAN", "starting_structure": "a guess, made by putting other elements into another crystal's structure, and relaxing or resizing it with learned potentials"}, "ground_state": {"method": "r²SCAN", "program": "dft", "energy_above_hull_meV_per_atom": 0, "magnetic_order": "none"}, "notes_on_the_results": {"notes": ["The parameters are for atoms at rest. Velocities are for the γ ray of 77.3 keV. The splitting has the sign of eQVzz, for the ground level's tabulated quadrupole moment Q of +547 mb (Stone, IAEA, INDC(NDS)-0833, 2021).", "At Au the isomer shift comes out as +4.70 mm/s.", "At Au, a coarser mesh of k-points changes the quadrupole splitting by 0.02 mm/s.", "By Löwdin's projections in the DFT code, Au's d orbitals hold 9.62 electrons, and dxy + dx²−y² − (dxz + dyz)/2 − dz² is +0.01, with z along the axis of Vzz. These counts move charge from anions to cations, so they compare only between sites with like neighbours, and to about 0.03 electron. A positive imbalance makes Vzz more positive, but uneven p orbitals, which aren't counted, often outweigh it.", "The isomer shift is against a source in Pt, from the density at the nucleus by a straight line that is fitted to the measured shifts of 12 sites. It misses those by nearly a fifth of their range, so the shift isn't given as a value."]}, "run_times": {"this_property": ["r²SCAN single point with electric field gradients (8 atoms, 2,808 k-points): 3.0 min on 4 vCPUs (Intel Xeon).", "r²SCAN single point with electric field gradients on a coarser k-mesh as a check (8 atoms, 1,260 k-points): 85 s on 4 vCPUs (Intel Xeon).", "r²SCAN single point (8 atoms, 640 k-points): 53 s on 4 vCPUs (Intel Xeon).", "Together these used 21 vCPU-minutes."]}}